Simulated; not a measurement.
{"formula": "Li2Pb3PaS6", "space_group": "C2/m", "property": "magnetic ground state among collinear orders", "method": {"name": "r²SCAN", "program": "dft", "known_error": "On compounds of Ce, Yb and the actinides in our tests, it told rightly whether a magnet has a net moment or is an antiferromagnet in 29 of 41, and gave moments to 30 of 43 that have no magnetic order. Its competing phases and elements may have used any of our builds. Put on one zero, their energies agreed within 0.13 meV per atom in nine of ten, but about one magnetic run in fifty ended in another state."}, "notes": ["The moments are spins alone, and a site's is that within a sphere whose radius is about 0.4 of its atom's shortest bond.", "The values with spin–orbit coupling rest on a further run, with no atom moved and the spins started along c. All the others leave it out.", "Few compounds of Pa have been made, so a missing competing phase is likelier than usual.", "A partly filled 5f shell has several states in r²SCAN, and a calculation can end in one that is up to 0.1 eV per atom above the lowest, with another gap and another ranking of the magnetic orders.", "The moments on protactinium are the spins alone, without the orbital moment, which opposes the spin and is usually as large or larger. The real moments on protactinium, and their order, may be quite different, or they may vanish.", "r²SCAN puts the filled 5f levels of protactinium too high and the empty ones too low, so the real gap may be much wider than r²SCAN's.", "The ground state's two gaps alone don't show whether spin–orbit coupling has inverted the bands.", "With spin–orbit coupling a gap in r²SCAN is usually too narrow, unless the bands are inverted, so it needn't be nearer the real one than the gap without."], "caution": "Some of these results are doubtful; see the notes after them.", "structure": {"cell": {"a": 6.967, "b": 12.176, "c": 7.151, "beta": 108.02}, "sites": [["Li", "4g", 0, 0.1818, 0], ["Pb", "2c", 0, 0, 0.5], ["Pb", "4h", 0, 0.3332, 0.5], ["Pa", "2b", 0, 0.5, 0], ["S", "4i", 0.2617, 0, 0.243], ["S", "8j", 0.2398, 0.3391, 0.221]], "relaxed_in": "r²SCAN", "starting_structure": "a calculated one from the Alexandria database"}, "values": {"magnetic_order": "ferromagnetic", "kind_of_order_is_decided_in_this_method": false, "net_moment_μB_per_formula_unit": 1.0, "magnetisation_T": 0.04, "site_moments_μB": {"Pa": 0.94}, "with_spin_orbit": {"sizes_of_spin_moments_μB": {"Pa": 0.85}, "net_spin_moment_μB_per_formula_unit": 0.93}, "without_it_on_the_same_k_points": {"sizes_of_spin_moments_μB": {"Pa": 0.94}, "net_spin_moment_μB_per_formula_unit": 1.0}, "list_of_orders": [{"order": "spins opposed in none of the Pa–Pa pairs at 6.97 Å, none at 7.01 Å and all at 7.15 Å", "energy_meV_per_magnetic_atom": -0.2}, {"order": "parallel spins", "energy_meV_per_magnetic_atom": 0}, {"order": "spins opposed in all of the Pa–Pa pairs at 6.97 Å, half at 7.01 Å and none at 7.15 Å", "energy_meV_per_magnetic_atom": 0.0}, {"order": "spins opposed in none of the Pa–Pa pairs at 6.97 Å, all at 7.01 Å and all at 7.15 Å", "energy_meV_per_magnetic_atom": 0.4}]}, "ground_state": {"method": "r²SCAN", "program": "dft", "energy_above_hull_meV_per_atom": 33}, "notes_on_the_results": {"notes": ["By their coarse meshes of k-points, the list's energies can be several meV off.", "The lowest orders that were compared lie within 1 meV per magnetic atom of each other, so in this method the crystal would order only below about 10 K, if at all, unless other pairs of spins couple more strongly.", "The magnetic order is undecided, since the lowest states are too close to rank with confidence. One of them has opposed spins and no net moment, and the values are for another.", "No state is clearly lower than this one, of those found from seven collinear starts. The list's distances and energies, per Pa, are from rougher runs with fewer k-points, on the structure relaxed from parallel spins. With the full k-points, and relaxed only where that promised a gain, the best other state lies 0.2 meV per Pa lower. That is so slight that parallel spins are shown by convention. The gap depends on the order: in r²SCAN and on the same k-points, another state, with opposed spins and no net moment, has a gap that is 0.05 eV wider. The list leaves out further states, from +0.4 up."]}}